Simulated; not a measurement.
{"formula": "C16H10Fe4O12S4", "space_group": "P-1", "property": "relaxed structure and formation energy", "method": {"name": "r²SCAN+rVV10", "program": "dft", "known_error": "On molecular and organic crystals with hydrogen in our tests, none with a Hubbard U, it put 14 formation energies 0.1 eV per atom below their measured enthalpies, and made volumes 5% too small, on average. Its competing phases and elements may have used any of our builds. Put on one zero, their energies agreed within 0.13 meV per atom in nine of ten, but about one magnetic run in fifty ended in another state."}, "notes": ["DFT took every step of the relaxation. No distortion of lower symmetry was looked for, except any that an order of spins or orbitals brings, so the crystal may be unstable against one.", "The hull is built from a list of measured and predicted phases of these elements, in the same method. Most of those were relaxed by a learned potential and then loosely by DFT, which in a few left the potential's cell as it was.", "In our tests the cohesive energies of 22 transition metals missed by 0.4 eV per atom on average, and a compound carries its elements' errors in proportion.", "The formation energy leaves out zero-point energy, which matters with so much hydrogen.", "The cohesive energy is relative to free atoms, and not to free molecules.", "An organic compound can lie far above the hull and still keep, since its bonds change only over high barriers.", "The groups are judged by their atoms' distances, and leave out bonds to metals.", "A label such as Fe1 counts that element's sites, in the structure's order.", "Our list of phases has no other structure of this formula, so none was compared.", "In a crystal of molecules, the gap in r²SCAN+rVV10 was typically 35 to 45% narrower than by G₀W₀ in our tests."], "caution": "Some of these results are doubtful; see the notes after them.", "values": {"formation_energy_eV_per_atom": -0.52, "energy_above_hull_meV_per_atom": 272, "cohesive_energy_eV_per_atom": 5.15, "band_gap_eV": 2.42, "gap_is_direct": false, "least_direct_gap_eV": 2.44, "density_g_per_cm3": 2.01, "volume_Å3_per_atom": 13.43, "magnetic_order": "none", "covalent_groups_of_non_metals_per_formula_unit": {"C2H5S": 2, "CO": 12, "S2": 1}, "dimensions_of_bonding": 0, "is_polar": false, "nearest_neighbours_Å": {"H–C": 1.09, "C–O": 1.14, "Fe–C": 1.76, "C–S": 1.83, "S–S": 2.12}, "neighbours": {"Fe1 and Fe2": "3 C at 1.76 to 1.77 Å, 2 S at 2.23 to 2.27 Å and 1 Fe at 2.51 Å", "H1, H2, H3, H4 and H5": "1 C at 1.09 Å", "C1, C2, C3, C4, C5 and C6": "1 O at 1.14 to 1.15 Å and 1 Fe at 1.76 to 1.77 Å (O–C–Fe 178 to 179°)", "C7": "3 H at 1.09 Å and 1 C at 1.52 Å", "C8": "2 H at 1.09 Å (109° apart), 1 C at 1.52 Å and 1 S at 1.83 Å (C–C–S 109°)", "O1, O2, O3, O4, O5 and O6": "1 C at 1.14 to 1.15 Å", "S1": "1 C at 1.83 Å and 2 Fe at 2.27 Å", "S2": "1 S at 2.12 Å and 2 Fe at 2.23 and 2.25 Å"}, "lowest_mixture_of_other_formulas": [{"formula": "H2O", "space_group": "R-3", "share_of_atoms": 0.326, "formation_energy_eV_per_atom": -1.067, "structure_is_from": "the Materials Project"}, {"formula": "C", "share_of_atoms": 0.304}, {"formula": "CO2", "space_group": "Pa-3", "share_of_atoms": 0.13, "formation_energy_eV_per_atom": -1.384, "structure_is_from": "the Materials Project"}, {"formula": "FeS2", "space_group": "Pnnm", "share_of_atoms": 0.13, "formation_energy_eV_per_atom": -0.57, "structure_is_from": "the Materials Project"}, {"formula": "Fe2O3", "space_group": "R-3c", "share_of_atoms": 0.109, "formation_energy_eV_per_atom": -1.735, "structure_is_from": "the Materials Project"}], "energy_above_that_mixture_meV_per_atom": 272}, "measured": ["Measured at 293 K: a = 8.365 Å, b = 9.296 Å, c = 10.209 Å, α = 87.57°, β = 70.08° and γ = 66.10° (Si et al., Acta Crystallographica E, 2011; COD 2230518). The relaxed volume is 8.9% smaller. In the measured cell, the relaxed fractional coordinates put every atom but H within 0.26 Å of its measured place, and every H within 0.39 Å. A measured place of H is often rough, above all where it was found with X-rays, which hardly see H and put it too near the atom that it is bonded to.", "Measured: volume 14.74 Å³/atom (293 K, diffraction)."], "structure": {"cell": {"a": 8.161, "b": 9.12, "c": 9.671, "alpha": 85.23, "beta": 70.76, "gamma": 65.58}, "sites": [["Fe", "2i", 0.1581, 0.2667, 0.1316], ["Fe", "2i", 0.1843, 0.9959, 0.2251], ["H", "2i", 0.14, 0.4084, 0.5792], ["H", "2i", 0.2459, 0.4614, 0.403], ["H", "2i", 0.3405, 0.1152, 0.5043], ["H", "2i", 0.3841, 0.3708, 0.5183], ["H", "2i", 0.4531, 0.1649, 0.3284], ["C", "2i", 0.0592, 0.9631, 0.6938], ["C", "2i", 0.0925, 0.6265, 0.8134], ["C", "2i", 0.1679, 0.2453, 0.9491], ["C", "2i", 0.1955, 0.9019, 0.0684], ["C", "2i", 0.2312, 0.4265, 0.1189], ["C", "2i", 0.2872, 0.8214, 0.315], ["C", "2i", 0.2692, 0.3713, 0.4841], ["C", "2i", 0.3225, 0.2044, 0.4218], ["O", "2i", 0.1696, 0.2319, 0.8316], ["O", "2i", 0.2187, 0.9318, 0.643], ["O", "2i", 0.1993, 0.8446, 0.9657], ["O", "2i", 0.2546, 0.5594, 0.7785], ["O", "2i", 0.2779, 0.53, 0.1128], ["O", "2i", 0.3524, 0.707, 0.3716], ["S", "2i", 0.1243, 0.2081, 0.3696], ["S", "2i", 0.4345, 0.0527, 0.1086]], "relaxed_in": "r²SCAN+rVV10", "before_relaxation": {"source": "a measured one from the Crystallography Open Database", "space_group": "P-1", "cell": {"a": 8.365, "b": 9.296, "c": 10.209, "alpha": 87.57, "beta": 70.08, "gamma": 66.1}, "sites": [["Fe", "2i", 0.1637, 0.2625, 0.1383], ["Fe", "2i", 0.1897, 0.9968, 0.2189], ["H", "2i", 0.1851, 0.3834, 0.5532], ["H", "2i", 0.2827, 0.4191, 0.4028], ["H", "2i", 0.3411, 0.118, 0.4814], ["H", "2i", 0.4016, 0.3334, 0.4956], ["H", "2i", 0.4396, 0.1535, 0.3309], ["C", "2i", 0.0507, 0.9675, 0.6996], ["C", "2i", 0.0855, 0.6296, 0.8033], ["C", "2i", 0.1739, 0.2411, 0.9619], ["C", "2i", 0.2056, 0.8961, 0.0659], ["C", "2i", 0.2343, 0.4237, 0.1265], ["C", "2i", 0.2935, 0.8254, 0.3042], ["C", "2i", 0.2963, 0.3451, 0.471], ["C", "2i", 0.3256, 0.193, 0.4127], ["O", "2i", 0.1744, 0.2307, 0.8509], ["O", "2i", 0.2064, 0.9407, 0.6498], ["O", "2i", 0.2096, 0.8358, 0.9696], ["O", "2i", 0.2439, 0.5643, 0.767], ["O", "2i", 0.2776, 0.5259, 0.1195], ["O", "2i", 0.357, 0.719, 0.3559], ["S", "2i", 0.1287, 0.2068, 0.3624], ["S", "2i", 0.4355, 0.0519, 0.1052]]}}, "notes_on_the_results": {"notes": ["Its volume ends 9% smaller than in the measured structure from which it began. The calculation leaves out thermal and zero-point expansion.", "The strongest bonds, judged by their lengths, form separate Fe₄H₁₀C₁₆O₁₂S₄ groups, and the shortest contact between those is H–O at 2.39 Å. Between atoms other than H it is O–O at 3.01 Å.", "Started from a learned potential's guess instead, DFT ends with 24 of the 46 atoms over 0.15 Å from the places that are given, by up to 1.58 Å for H, in a cell that is strained by up to 6%. That is 44 meV lower for all 46 atoms together, though on another k-mesh.", "The formation energy is relative to ferromagnetic bcc Fe, H₂ molecules, graphite, O₂ molecules and orthorhombic S₈.", "The FeS₂ in the mixture lies 7 meV per atom below its usual form, which is in space group Pa-3 (COD 7700358).", "No moments survive from a start with parallel spins.", "The band gap is indirect, from the zone-boundary point k = (0, 0, 0.5) to Γ. The least direct gap lies at Γ. Here k is in the reciprocal axes of the conventional cell."]}, "run_times": {"relaxation_and_ground_state": ["The learned potential PET-OMat, first guess at the structure, which DFT may not use (46 atoms): 26 s on 4 vCPUs (Intel Xeon).", "r²SCAN+rVV10 single point, 2 runs (46 atoms, spin-polarised): 13 s (12 k-points) and 16 s (18 k-points) on 16 vCPUs (AMD EPYC).", "r²SCAN+rVV10 relaxation, 7 runs (46 atoms): from 8 s (12 k-points, 2 steps) to 35 s (12 k-points, 8 steps) on 16 vCPUs, summing to 3.0 min.", "r²SCAN+rVV10 single point with band energies, 2 runs (46 atoms, 18 k-points): 10 s (bands at 16 k-points) and 66 s (bands at 97 k-points) on 16 vCPUs.", "Together these used 78 vCPU-minutes."]}}